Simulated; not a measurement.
{"formula": "Sc3ZrN4", "space_group": "Cmmm", "property": "phonon spectrum", "method": {"name": "harmonic phonons by finite displacements in r²SCAN", "program": "The DFT code for the forces and phonopy 4.13 for the interpolation, with our own scripts for the force constants and sums", "known_error": "In our tests on crystals that r²SCAN makes metals without moments, the entropy at 298 K was typically 2% from the measured one and at worst 13% too low (13 crystals), the highest optical frequency at Γ, without any longitudinal shift, typically 4% and at worst 14% (14), and the zone's boundary wasn't tested."}, "notes": ["The force constants are from frozen waves at 9 distinct wavevectors, on a superlattice that is at least 11 Å across.", "The electrons are smeared by 0.15 eV, which weakens any anomaly that comes from the Fermi surface.", "The sums over the modes are given whether or not the crystal survives to each temperature, and leave out anharmonicity, thermal expansion and the electrons' part.", "The k-points can move a metal's low modes far: in our tests a denser mesh raised one by half in one metal, and made a large imaginary one real in another.", "An instability that the Fermi surface causes between the calculated wavevectors could be missed, as could a weak one to a uniform strain.", "The Debye temperature is that of a Debye spectrum with the same mean frequency, and can lie far from the usual one, which rests on the sound waves.", "The dispersion's lines are in the reciprocal axes of the conventional cell, and run from Γ up to the wave that doubles the primitive cell. A point with * is interpolated, which is least sure for the lowest branches, and can make a real mode imaginary.", "Wavevectors q are in the reciprocal axes of the conventional cell. After ≡ comes the shortest equivalent one."], "structure": {"cell": {"a": 6.39, "b": 9.029, "c": 3.197}, "sites": [["Sc", "2a", 0, 0, 0], ["Sc", "4f", 0.25, 0.25, 0.5], ["Zr", "2b", 0.5, 0, 0], ["N", "4h", 0.251, 0, 0.5], ["N", "4i", 0, 0.2512, 0]], "relaxed_in": "r²SCAN", "starting_structure": "a calculated one from the Alexandria database"}, "values": {"has_imaginary_modes": false, "highest_frequency_cm-1": 631, "optical_frequencies_at_gamma_cm-1": [192, 193, 213, 224, 265, 271, 319, 419, 427, 429, 430, 443, 454, 462, 471, 477, 488, 498, 538, 611, 631], "frequencies_at_zone_boundary_cm-1": {"q = (1/2, 1/2, 0)": [136, 137, 172, 174, 212, 230, 250, 270, 274, 294, 348, 352, 429, 431, 435, 448, 460, 476, 487, 490, 494, 530, 559, 567], "q = (1, 0, 0) ≡ (0, 1, 0)": [157, 170, 201, 204, 205, 207, 213, 264, 277, 284, 341, 363, 415, 416, 455, 458, 462, 464, 467, 498, 523, 528, 569, 590], "q = (0, 0, 1/2)": [172, 212, 217, 271, 280, 289, 293, 307, 310, 314, 338, 362, 455, 459, 461, 482, 482, 498, 498, 501, 516, 546, 567, 582], "q = (1, 0, 1/2)": [179, 180, 219, 221, 250, 256, 270, 286, 321, 322, 416, 425, 453, 459, 459, 461, 462, 463, 489, 498, 537, 540, 611, 630], "q = (1/2, 1/2, 1/2)": [191, 205, 240, 246, 248, 262, 277, 281, 336, 349, 354, 354, 452, 453, 458, 467, 480, 493, 494, 497, 547, 553, 557, 571]}, "dispersion_cm-1": {"(ζ, 0, 0)": {"ζ = 0": [0, 0, 0, 192, 193, 213, 224, 265, 271, 319, 419, 427, 429, 430, 443, 454, 462, 471, 477, 488, 498, 538, 611, 631], "ζ = 1/4*": [65, 70, 109, 192, 193, 213, 223, 262, 283, 318, 392, 403, 428, 434, 445, 446, 461, 466, 481, 486, 494, 533, 596, 611], "ζ = 1/2*": [122, 126, 187, 193, 194, 218, 226, 252, 315, 319, 337, 341, 423, 428, 432, 455, 460, 467, 482, 490, 516, 521, 559, 575], "ζ = 3/4*": [150, 180, 181, 195, 201, 209, 233, 277, 284, 304, 307, 355, 418, 429, 436, 447, 461, 463, 489, 495, 520, 530, 557, 572], "ζ = 1": [157, 170, 201, 204, 205, 207, 213, 264, 277, 284, 341, 363, 415, 416, 455, 458, 462, 464, 467, 498, 523, 528, 569, 590]}, "(0, ζ, 0)": {"ζ = 0": [0, 0, 0, 192, 193, 213, 224, 265, 271, 319, 419, 427, 429, 430, 443, 454, 462, 471, 477, 488, 498, 538, 611, 631], "ζ = 1/4*": [53, 55, 86, 192, 197, 216, 222, 261, 269, 317, 411, 419, 427, 428, 449, 455, 462, 470, 476, 485, 498, 541, 605, 624], "ζ = 1/2*": [102, 105, 154, 190, 212, 219, 221, 248, 264, 309, 390, 399, 422, 423, 456, 461, 467, 468, 473, 476, 498, 546, 590, 607], "ζ = 3/4*": [141, 146, 190, 194, 214, 215, 228, 240, 272, 294, 360, 375, 417, 418, 458, 461, 461, 464, 469, 498, 498, 543, 575, 593], "ζ = 1": [157, 170, 201, 204, 205, 207, 213, 264, 277, 284, 341, 363, 415, 416, 455, 458, 462, 464, 467, 498, 523, 528, 569, 590]}, "(0, 0, ζ)": {"ζ = 0": [0, 0, 0, 192, 193, 213, 224, 265, 271, 319, 419, 427, 429, 430, 443, 454, 462, 471, 477, 488, 498, 538, 611, 631], "ζ = 1/8*": [72, 75, 114, 198, 208, 216, 237, 270, 281, 318, 408, 413, 431, 438, 449, 460, 461, 475, 480, 489, 501, 529, 599, 621], "ζ = 1/4": [127, 144, 205, 218, 221, 249, 267, 268, 311, 319, 378, 380, 433, 436, 465, 470, 477, 489, 492, 505, 507, 521, 569, 595], "ζ = 3/8*": [159, 195, 219, 251, 256, 275, 295, 299, 306, 339, 341, 353, 439, 450, 474, 477, 484, 487, 498, 504, 534, 538, 559, 572], "ζ = 1/2": [172, 212, 217, 271, 280, 289, 293, 307, 310, 314, 338, 362, 455, 459, 461, 482, 482, 498, 498, 501, 516, 546, 567, 582]}}, "density_of_states": {"bin_width_cm-1": 40, "percent_of_modes": [0, 0, 1, 3, 8, 9, 9, 8, 7, 3, 6, 18, 12, 7, 7, 1]}, "mean_frequency_cm-1": 376, "mean_frequency_by_element_cm-1": {"Sc": 282, "Zr": 217, "N": 487}, "debye_temperature_of_the_mean_frequency_K": 722, "widest_gap_cm-1": 0, "zero_point_energy_meV_per_atom": 70.0, "vibrational_free_energy_meV_per_atom": {"50 K": 70, "100 K": 69, "200 K": 64, "298 K": 52, "600 K": -22, "1000 K": -175}, "vibrational_entropy_J_per_K_mol_atoms": {"50 K": 0.3, "100 K": 2.1, "200 K": 8.8, "298 K": 15.4, "600 K": 30.3, "1000 K": 42.5}, "isochoric_heat_capacity_J_per_K_mol_atoms": {"50 K": 0.9, "100 K": 5.3, "200 K": 14.2, "298 K": 18.8, "600 K": 23.2, "1000 K": 24.3}, "isochoric_specific_heat_at_298_K_J_per_g_K": 0.534, "mean_on_site_force_constant_N_per_m": {"Sc": 225, "Zr": 283, "N": 200}, "rms_displacement_along_one_axis_at_298_K_Å": {"Sc": 0.054, "Zr": 0.05, "N": 0.06}, "rms_displacement_along_one_axis_at_0_K_Å": {"Sc": 0.038, "Zr": 0.031, "N": 0.051}, "rms_displacement_by_axis_at_298_K_Å": {"Sc": {"a": 0.054, "b": 0.054, "c": 0.055}, "Zr": {"a": 0.05, "b": 0.051, "c": 0.049}, "N": {"a": 0.06, "b": 0.06, "c": 0.06}}}, "ground_state": {"method": "r²SCAN", "program": "dft", "energy_above_hull_meV_per_atom": 0, "magnetic_order": "none"}, "notes_on_the_results": {"notes": ["The zone's boundary is listed only where a wave doubles the cell. The softest mode there has 74% of its kinetic energy on Zr and 20% on Sc, and moves the atoms mostly along c. Zr moves furthest.", "The spectrum has no gap wider than 6 cm⁻¹."]}, "run_times": {"this_property": ["r²SCAN single point (8 atoms, 960 k-points): 20 s on 4 vCPUs (Intel Xeon).", "r²SCAN single point, 54 runs: from 21 s (8 atoms, 960 k-points) to 3.3 min (32 atoms, 240 k-points) on 16 vCPUs, summing to 66 min.", "phonopy, phonon spectrum and thermal properties from given force constants (8 atoms): 2 s on 4 vCPUs (AMD EPYC).", "phonopy, phonon density of states from given force constants (8 atoms): 2 s on 4 vCPUs (AMD EPYC).", "phonopy, phonon dispersion from given force constants (8 atoms): 2 s on 4 vCPUs (AMD EPYC).", "Together these used 18 vCPU-hours."]}}